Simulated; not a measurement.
{"formula": "Ca3Au4Sb2", "space_group": "C2/m", "property": "plasma frequency and Fermi velocity", "method": {"name": "r²SCAN", "program": "The DFT code and BoltzTraP2 26.3.1", "known_error": "In our tests on 28 metals, its plasma frequencies missed the measured ones by 13% in the median and were mostly too high, most of all in the magnets Fe and FeSn, at 1.7 and 2.6 times the measured."}, "notes": ["BoltzTraP2 interpolated the bands from 746 irreducible k-points. The sums over the Fermi surface are at 300 K, without spin–orbit coupling. The plasma frequency is Drude's, unscreened. All electrons are taken to have one mean free path λ, which isn't calculated. Correlations that make electrons heavier are left out."], "structure": {"cell": {"a": 11.281, "b": 4.608, "c": 9.093, "beta": 111.33}, "sites": [["Ca", "2a", 0, 0, 0], ["Ca", "4i", 0.3382, 0, 0.3308], ["Au", "4i", 0.0549, 0, 0.3907], ["Au", "4i", 0.2791, 0, 0.9437], ["Sb", "4i", 0.3884, 0, 0.7218]], "relaxed_in": "r²SCAN", "starting_structure": "a calculated one from the Alexandria database"}, "values": {"plasma_frequency_eV": 3.43, "rms_fermi_velocity_1e5_m_per_s": 7.01, "resistivity_times_mean_free_path_1e-16_ohm_m2": 31.1, "lowest_plasma_frequency_eV": 0.85, "highest_plasma_frequency_eV": 4.46, "resistivity_times_mean_free_path_along_best_axis_1e-16_ohm_m2": 19.2, "resistivity_times_mean_free_path_along_worst_axis_1e-16_ohm_m2": 372}, "ground_state": {"method": "r²SCAN", "program": "dft", "energy_above_hull_meV_per_atom": 23, "magnetic_order": "none"}, "notes_on_the_results": {"notes": ["The plasma frequency is 4.46 eV along b, 3.84 at 12° from [10−1] and 0.85 at 2° from [101], with a root mean square of 3.43. On their own k-mesh, these sums have 0.22 states per eV and atom at the Fermi level.", "The resistivity times λ is 19.2 × 10⁻¹⁶ Ω m² along b, 23.9 at 11° from [10−1] and 372 at 2° from [101], with a harmonic mean of 31.1."]}, "run_times": {"this_property": ["r²SCAN single point with band energies, 5 runs (9 atoms, 240 k-points): from 10 s (bands at 112 k-points) to 27 s (bands at 746 k-points) on 16 vCPUs (AMD EPYC), summing to 95 s.", "BoltzTraP2, band interpolation and Boltzmann transport, 3 runs (9 atoms, 4 bands): from 4 s (270 irreducible k-points) to 7 s (746 irreducible k-points) on 4 vCPUs (Intel Xeon), summing to 17 s.", "Together these used 26 vCPU-minutes."]}}